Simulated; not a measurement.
{"formula": "C15H19ClN2Pd", "space_group": "P-1", "property": "relaxed structure and formation energy", "method": {"name": "r²SCAN+rVV10", "program": "dft", "known_error": "On molecular and organic crystals with hydrogen in our tests, none with a Hubbard U, it put 14 formation energies 0.1 eV per atom below their measured enthalpies, and made volumes 5% too small, on average. Its competing phases and elements may have used any of our builds. Put on one zero, their energies agreed within 0.13 meV per atom in nine of ten, but about one magnetic run in fifty ended in another state."}, "notes": ["The hull is built from a list of measured and predicted phases of these elements, in the same method. Most of those were relaxed by a learned potential and then loosely by DFT, which in a few left the potential's cell as it was.", "In our tests the cohesive energies of 22 transition metals missed by 0.4 eV per atom on average, and a compound carries its elements' errors in proportion.", "The formation energy leaves out zero-point energy, which matters with so much hydrogen, and in our tests those of compounds rich in N–H bonds lay 0.06 to 0.19 eV per atom below their measured enthalpies.", "The cohesive energy is relative to free atoms, and not to free molecules.", "An organic compound can lie far above the hull and still keep, since its bonds change only over high barriers.", "The groups are judged by their atoms' distances, and leave out bonds to metals.", "A label such as N1 counts that element's sites, in the structure's order.", "The formation energy is relative to N₂ molecules, H₂ molecules, fcc Pd (ferromagnetic in r²SCAN+rVV10, unlike the real metal; the moments lower that metal by about 10 meV per Pd atom), graphite and Cl₂ molecules.", "Our list of phases has no other structure of this formula, so none was compared.", "In a crystal of molecules, the gap in r²SCAN+rVV10 was typically 35 to 45% narrower than by G₀W₀ in our tests."], "values": {"formation_energy_eV_per_atom": -0.087, "energy_above_hull_meV_per_atom": 165, "cohesive_energy_eV_per_atom": 4.7, "band_gap_eV": 2.33, "gap_is_direct": true, "least_direct_gap_eV": 2.33, "density_g_per_cm3": 1.71, "volume_Å3_per_atom": 9.44, "magnetic_order": "none", "covalent_groups_of_non_metals_per_formula_unit": {"C14H16N2": 1, "CH3": 1}, "dimensions_of_bonding": 0, "is_polar": false, "nearest_neighbours_Å": {"N–H": 1.02, "H–C": 1.08, "N–C": 1.34, "C–C": 1.38, "Pd–C": 2.01, "Pd–Cl": 2.33}, "neighbours": {"N1": "2 C at 1.34 Å (119° apart) and 1 Pd at 2.12 Å", "N2": "1 H at 1.02 Å, 2 C at 1.45 and 1.49 Å (C–N–C 114°) and 1 Pd at 2.11 Å", "H1, H2, H3, H4, H5, H6, H7, H8, H9, H11, H12, H13, H14, H15, H16, H17, H18 and H19": "1 C at 1.08 to 1.10 Å", "H10": "1 N at 1.02 Å, facing 1 Cl at 2.39 Å (N–H···Cl 144°)", "Pd": "1 C at 2.01 Å, 2 N at 2.11 and 2.12 Å and 1 Cl at 2.33 Å [PdCN₂Cl square, angles 81 to 98°]", "C1, C5, C9, C11, C12 and C15": "1 H at 1.08 to 1.09 Å and 2 C at 1.38 to 1.40 Å (C–C–C 119 to 121°)", "C2 and C10": "1 N at 1.34 to 1.45 Å and 2 C at 1.39 to 1.50 Å", "C3 and C13": "3 H at 1.09 to 1.10 Å and 1 C at 1.50 Å", "C4": "3 H (2 at 1.09 and 1 at 1.10 Å) and 1 Pd at 2.01 Å", "C6": "2 H at 1.09 Å (106° apart), 1 N at 1.49 Å and 1 C at 1.50 Å (N–C–C 114°)", "C7 and C14": "3 C at 1.39 to 1.50 Å", "C8": "1 H at 1.08 Å, 1 N at 1.34 Å and 1 C at 1.38 Å (N–C–C 123°)", "Cl": "1 Pd at 2.33 Å"}, "shortest_distances_of_other_pairs_Å": {"Pd–Pd": 3.35}, "lowest_mixture_of_other_formulas": [{"formula": "CH4", "space_group": "I-43m", "share_of_atoms": 0.395, "formation_energy_eV_per_atom": -0.258, "structure_is_from": "the Materials Project"}, {"formula": "C", "share_of_atoms": 0.316}, {"formula": "NH4Cl", "space_group": "P-43m", "share_of_atoms": 0.158, "formation_energy_eV_per_atom": -0.706, "structure_is_from": "the Materials Project"}, {"formula": "NH3", "space_group": "P2_13", "share_of_atoms": 0.105, "formation_energy_eV_per_atom": -0.365, "structure_is_from": "the Materials Project"}, {"formula": "Pd", "share_of_atoms": 0.026}], "energy_above_that_mixture_meV_per_atom": 165}, "structure": {"cell": {"a": 8.238, "b": 9.527, "c": 10.739, "alpha": 113.25, "beta": 104.7, "gamma": 99}, "sites": [["N", "2i", 0.0952, 0.2578, 0.3605], ["N", "2i", 0.2313, 0.7301, 0.7743], ["H", "2i", 0.0429, 0.7835, 0.0865], ["H", "2i", 0.0025, 0.7476, 0.9047], ["H", "2i", 0.0377, 0.3723, 0.786], ["H", "2i", 0.0484, 0.2776, 0.6088], ["H", "2i", 0.116, 0.1098, 0.7077], ["H", "2i", 0.1137, 0.9414, 0.0489], ["H", "2i", 0.1859, 0.9019, 0.4239], ["H", "2i", 0.2317, 0.4351, 0.7531], ["H", "2i", 0.24, 0.9696, 0.8941], ["H", "2i", 0.2882, 0.6865, 0.6982], ["H", "2i", 0.3146, 0.9363, 0.7493], ["H", "2i", 0.2965, 0.3409, 0.9482], ["H", "2i", 0.3118, 0.789, 0.2341], ["H", "2i", 0.4182, 0.2375, 0.2296], ["H", "2i", 0.358, 0.3748, 0.4686], ["H", "2i", 0.4317, 0.1492, 0.508], ["H", "2i", 0.31, 0.3596, 0.1724], ["H", "2i", 0.411, 0.283, 0.7466], ["H", "2i", 0.4772, 0.5586, 0.7001], ["Pd", "2i", 0.0125, 0.4477, 0.3353], ["C", "2i", -0.0071, -0.005, 0.3321], ["C", "2i", 0.0357, 0.8763, 0.6914], ["C", "2i", 0.0978, 0.8139, 1.015], ["C", "2i", 0.089, 0.39, 0.7068], ["C", "2i", 0.1613, 0.0019, 0.4053], ["C", "2i", 0.2133, 0.8862, 0.7816], ["C", "2i", 0.2687, 0.7751, 0.0237], ["C", "2i", 0.2579, 0.2643, 0.4307], ["C", "2i", 0.297, 0.1382, 0.4532], ["C", "2i", 0.3343, 0.7395, 0.9097], ["C", "2i", 0.3641, 0.7674, 0.1473], ["C", "2i", 0.4164, 0.3059, 0.9548], ["C", "2i", 0.4358, 0.3358, 0.201], ["C", "2i", 0.4933, 0.701, 0.9201], ["C", "2i", 0.4805, 0.2737, 0.8419], ["Cl", "2i", 0.2816, 0.6434, 0.4616]], "relaxed_in": "r²SCAN+rVV10", "before_relaxation": {"source": "a measured one from the Crystallography Open Database", "space_group": "P-1", "cell": {"a": 8.424, "b": 9.633, "c": 10.894, "alpha": 110.52, "beta": 105.17, "gamma": 98.64}, "sites": [["N", "2i", 0.1045, 0.2651, 0.3671], ["N", "2i", 0.2157, 0.7187, 0.7662], ["H", "2i", 0.0098, 0.6932, 0.006], ["H", "2i", 0.0244, 0.7716, 0.9039], ["H", "2i", 0.0292, 0.3505, 0.7602], ["H", "2i", 0.0769, 0.3056, 0.6241], ["H", "2i", 0.0778, 0.0835, 0.6999], ["H", "2i", 0.084, 0.8718, 0.0646], ["H", "2i", 0.198, 0.9238, 0.4198], ["H", "2i", 0.2056, 0.4356, 0.7641], ["H", "2i", 0.221, 0.942, 0.8642], ["H", "2i", 0.245, 0.673, 0.691], ["H", "2i", 0.2777, 0.911, 0.7333], ["H", "2i", 0.3142, 0.3095, 0.9473], ["H", "2i", 0.3161, 0.7722, 0.207], ["H", "2i", 0.3393, 0.2414, 0.1674], ["H", "2i", 0.3496, 0.3595, 0.4739], ["H", "2i", 0.4152, 0.1477, 0.5025], ["H", "2i", 0.4188, 0.4191, 0.2243], ["H", "2i", 0.4213, 0.272, 0.7698], ["H", "2i", 0.4769, 0.6818, 0.7213], ["Pd", "2i", 0.0189, 0.4528, 0.3373], ["C", "2i", 0.0108, 0.0053, 0.3349], ["C", "2i", 0.0197, 0.8655, 0.684], ["C", "2i", 0.077, 0.7745, 0.9946], ["C", "2i", 0.0871, 0.389, 0.7088], ["C", "2i", 0.1747, 0.0097, 0.406], ["C", "2i", 0.1951, 0.8709, 0.7684], ["C", "2i", 0.2545, 0.7539, 0.0093], ["C", "2i", 0.2635, 0.2686, 0.4372], ["C", "2i", 0.3034, 0.143, 0.4563], ["C", "2i", 0.3205, 0.729, 0.9006], ["C", "2i", 0.3564, 0.7544, 0.1326], ["C", "2i", 0.4224, 0.2939, 0.9588], ["C", "2i", 0.443, 0.3207, 0.199], ["C", "2i", 0.4824, 0.7055, 0.9154], ["C", "2i", 0.4858, 0.2707, 0.8527], ["Cl", "2i", 0.2762, 0.6404, 0.4587]]}}, "measured": ["The calculation began from the structure of COD 7002540 (Lin et al., Dalton Transactions, 2009, doi:10.1039/b912068h)."], "notes_on_the_results": {"notes": ["DFT reaches this structure both by itself and after a learned potential has taken the relaxation's first steps. No distortion of lower symmetry was looked for, except any that an order of spins or orbitals brings, so the crystal may be unstable against one.", "Its volume ends 7% smaller than in the measured structure from which it began. The calculation leaves out thermal and zero-point expansion.", "The strongest bonds, judged by their lengths, form separate PdC₁₅N₂H₁₉Cl groups, and the shortest contact between those is H–H at 2.22 Å. Between atoms other than H it is N–Cl at 3.28 Å.", "No moments survive from a start with parallel spins.", "The band gap is direct, at a point near k = (0.22, −0.45, 0.54). The valence bands are as high at the zone-boundary point k = (0, 0, 0.5), to within 0.01 eV. Here k is in the reciprocal axes of the conventional cell."]}, "run_times": {"relaxation_and_ground_state": ["The learned potential PET-MAD, first guess at the structure, which DFT may not use (76 atoms): 97 s on 4 vCPUs (AMD EPYC).", "r²SCAN+rVV10 single point, 2 runs (76 atoms, spin-polarised): 18 s (12 k-points) and 24 s (18 k-points) on 16 vCPUs (Intel Xeon).", "r²SCAN+rVV10 relaxation, 3 runs (76 atoms): from 44 s (12 k-points, 15 steps) to 65 s (12 k-points, 16 steps) on 16 vCPUs (Intel Xeon), summing to 2.8 min.", "r²SCAN+rVV10 single point with band energies, 2 runs (76 atoms, 18 k-points): 15 s (bands at 23 k-points) and 24 s (bands at 70 k-points) on 16 vCPUs (Intel Xeon).", "Together these used 73 vCPU-minutes."]}}